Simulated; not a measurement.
{"formula": "SrRu2O6", "space_group": "P6_3/mcm", "property": "refractive index and optical absorption", "method": {"name": "r²SCAN by independent particles, moved to HSE06's gap, without excitons, local fields, phonons or spin–orbit coupling", "program": "dft", "known_error": "We have no test on magnets, and in our tests on 54 other crystals with direct gaps over 1.2 eV, it missed the refractive index measured below the gap by 3% on average."}, "notes": ["The onsets share the error of HSE06's gap. In our one test on a magnet of a 4d or 5d metal HSE06's gap was about 2 eV wider than the measured one, and in 44 magnetic insulators of 3d metals it missed by 0.7 eV on average.", "The remaining notes are on the crystal's structure and ground state.", "r²SCAN can choose the wrong magnetic order, or give one to a crystal that really has none."], "caution": "Some of these results are doubtful; see the notes after them.", "values": {"refractive_index_at_long_wavelengths": 2.51, "electronic_permittivity": 6.28, "refractive_index_at_589_nm": 2.87, "refractive_index_at_589_nm_by_polarisation": {"across c": 3.08, "along c": 2.41}, "birefringence_at_long_wavelengths": 0.448, "birefringence_at_589_nm": 0.672, "abbe_number": null, "onset_of_direct_absorption_at_1_per_μm_eV": 2.47, "onset_above_band_gap_eV": 0.12, "onset_of_direct_absorption_at_10_per_μm_eV": 2.78, "direct_absorption_at_589_nm_per_μm": 0, "efficiency_of_an_ideal_solar_cell_0.5_μm_thick_by_direct_absorption_percent": 12.3}, "structure": {"cell": {"a": 5.203, "c": 10.598}, "sites": [["Sr", "2a", 0, 0, 0.25], ["Ru", "4d", "1/3", "2/3", 0], ["O", "12k", 0.3779, 0, 0.0994]], "relaxed_in": "r²SCAN", "starting_structure": "a calculated one from the Open Quantum Materials Database"}, "ground_state": {"method": "r²SCAN", "program": "dft", "energy_above_hull_meV_per_atom": 0, "magnetic_order": "antiferromagnetic"}, "notes_on_the_results": {"notes": ["Every transition is moved up by 1.29 eV, which makes the least direct gap 2.43 eV, as in HSE06. The band gap in HSE06 is 2.34 eV, and without phonons nothing is absorbed between the two.", "The transition across r²SCAN's least direct gap, at K, is weak: its Kane energy 2|p|²/m is 0.04 eV, as a mean over polarisations (0.00 across c and 0.12 along c). That is summed over the 2 transitions within about 0.03 eV of the lowest. No transition at that point up to 3.0 eV higher has a mean Kane energy of 1 eV.", "Some polarisation reaches 1 per μm at 2.43 eV, and at 2.65 eV all of them do, a spread of 0.22 eV. By axis, it is first reached at 2.65 eV across c and 2.43 eV along c.", "Up to 9 eV, the mean ε₂, smoothed, has peaks of 18 at 3.0 eV, 5.8 at 4.8 eV, 6.1 at 7.1 eV and 10 at 8.2 eV.", "The mean index rises by 0.6026 from 656 to 486 nm, for an Abbe number of 3.1, which doesn't count, since the crystal absorbs at or near those wavelengths.", "Sunlight (AM1.5G) offers 8.3 mA/cm² above the band gap of 2.34 eV, of which a film 500 nm thick on a mirror, with no reflection at its front, absorbs 6.5 by direct transitions. With only the radiative loss of a perfect absorber with that gap, a film's efficiency would be 12.3%. That is as uncertain as the absorption near the edge.", "The shift exceeds the gap that it corrects, so the strength of the absorption near the edge is uncertain. Where that absorption is strong, the index is uncertain too, even at long wavelengths. In a magnet one shift for all transitions is crude, and those within an ion's own shell, which colour many such crystals, are missing.", "The remaining notes are on the crystal's structure and ground state.", "Without a U, the gap in r²SCAN of a compound with moments on an open d shell can be several times too narrow.", "The ground state leaves out spin–orbit coupling, which is strong on Ru, and can change or remove the moments, and with them the order and any gap."]}, "run_times": {"this_property": ["HSE06 single point with band energies (18 atoms, 32 k-points, bands at 1 k-point, spin-polarised): 52 s on 16 vCPUs (AMD EPYC).", "r²SCAN single point with independent-particle optics, 2 runs (18 atoms, 196 k-points, spin-polarised): 86 s (1 k-point for the optics, 54 empty bands) and 21 min (84 empty bands) on 4 vCPUs (AMD EPYC).", "Together these used 1.7 vCPU-hours."]}}